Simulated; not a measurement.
{"formula": "SrGaF6", "space_group": "Fm-3m", "property": "Bader charges", "method": {"name": "r²SCAN, with Bader's analysis of the density", "program": "our DFT code", "known_error": "In our tests on over 100 crystals, our DFT code's and VASP's mean charges of an element differed by 0.01 e in the median, and by about 0.3 e at most, in perchlorates, where our DFT code's match a calculation with all the electrons."}, "notes": ["A Bader charge is not an oxidation state: in a salt it's usually smaller, and in an alloy it also counts how the atoms share the space.", "Our own script averages the atoms' charges, and gives any maximum of the density on a bond between two like atoms of a non-metal or metalloid to those atoms.", "Electrons between the atoms, as in an electride, count as an atom's unless the density has a maximum there.", "The remaining notes are on the crystal's structure and ground state.", "r²SCAN can give a metal moments that are too large, or that the real one lacks, and can choose the wrong order."], "caution": "The crystal's structure or ground state is in some doubt; see the notes after the results.", "structure": {"cell": {"a": 8.581}, "sites": [["Sr", "4a", 0, 0, 0], ["Ga", "4b", 0.5, 0.5, 0.5], ["F", "24e", 0.281, 0, 0]], "relaxed_in": "r²SCAN", "starting_structure": "a calculated one from the Alexandria database"}, "values": {"mean_charges_e": {"Sr": 1.77, "Ga": 2.23, "F": -0.67}, "mean_basin_volumes_Å3": {"Sr": 17.9, "Ga": 6.3, "F": 17.3}}, "ground_state": {"method": "r²SCAN", "program": "our DFT code", "energy_above_hull_meV_per_atom": 187, "magnetic_order": "ferromagnetic", "kind_of_order_is_decided_in_this_method": false}, "notes_on_the_results": {"notes": ["The basins leave out 19% of the cell, where the density is under 0.001 electrons per bohr³.", "The remaining notes are on the crystal's structure and ground state.", "The magnetic order is undecided, since the lowest states are too close to rank with confidence.", "The crystal's carriers and moments are those of holes in its anions' p bands. A functional without exact exchange spreads such holes too far, and so can a hybrid on the same symmetric structure. A real crystal would probably trap them, on single anions or in bonds between two, and not be a magnetic metal."]}, "run_times": {"this_property": ["Our DFT code, r²SCAN single point with Bader charges (8 atoms, 8×8×8 k-mesh, spin-polarised): 19 s on 4 vCPUs (AMD EPYC)."]}}